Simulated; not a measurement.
{"formula": "ScMoO4", "space_group": "Pbcn", "property": "band gap", "method": {"name": "HSE06, without phonons or spin–orbit coupling", "program": "dft", "known_error": "In our one test on a magnet of a 4d or 5d metal HSE06's gap was about 2 eV wider than the measured one, and in 44 magnetic insulators of 3d metals it missed by 0.7 eV on average."}, "notes": ["Those differ slightly, which adds to the error of any difference between the runs, and can by itself fail a check.", "HSE06's band edges were sought on its k-mesh, at points where the ground state's bands lie at or near their edges, and where its own levels pointed to a narrower gap. So a place that symmetry doesn't fix is usually taken from those bands, and is only rough.", "An atomic sphere holds only a third to three quarters of a 4d or 5d ion's spin.", "Coordinates of k are in the reciprocal axes of the conventional cell.", "The remaining notes are on the crystal's structure and ground state.", "The gap in r²SCAN+U may be too narrow, but a U on Mo or W can also open a gap in a crystal that is really a metal.", "r²SCAN+U can choose the wrong magnetic order, or give one to a crystal that really has none.", "A U can give moments to a compound with one d electron that really has none, as it does the metal SrVO₃, and VO₂, whose ions really pair."], "caution": "Some of these results are doubtful; see the notes after them.", "values": {"band_gap_eV": 1.4, "gap_type": "indirect", "valence_top_at": "near k = (0, 0.36, 0.46)", "conduction_bottom_at": "Γ", "least_direct_gap_eV": 1.53, "least_direct_gap_at": "Γ", "sizes_of_the_largest_moments_within_atomic_spheres_μB": {"Mo": 0.52}}, "structure": {"cell": {"a": 4.747, "b": 5.75, "c": 10.144}, "sites": [["Sc", "4a", 0, 0, 0], ["Mo", "4c", 0, 0.3385, 0.25], ["O", "8d", 0.2041, 0.281, 0.0925], ["O", "8d", 0.2389, 0.0553, 0.3263]], "relaxed_in": "r²SCAN+U (U = 2.7 eV on Mo)", "starting_structure": "a calculated one from the Alexandria database"}, "ground_state": {"method": "r²SCAN+U", "program": "dft", "energy_above_hull_meV_per_atom": 37, "band_gap_eV": 1.11, "magnetic_order": "antiferromagnetic"}, "notes_on_the_results": {"notes": ["HSE06 can hold up moments and open a false gap in a compound of a 4d or 5d metal that is really a metal, as many ruthenates and molybdates are."]}, "run_times": {"this_property": ["HSE06 single point with band energies (24 atoms, 30 k-points, bands at 1 k-point, spin-polarised): 81 s on 16 vCPUs (AMD EPYC).", "PBEsol+U single point, 2 runs (24 atoms, 12 k-points, spin-polarised): 8 to 15 s each on 4 vCPUs.", "PBEsol+U search for the lowest filling of the orbitals (24 atoms, 12 k-points, spin-polarised, light settings): 40 s on 4 vCPUs (AMD EPYC 9R45).", "HSE06 single point with band energies (24 atoms, 30 k-points, bands at 1 k-point, spin-polarised): 3.0 min on 16 vCPUs (AMD EPYC).", "Together these used 74 vCPU-minutes."]}}